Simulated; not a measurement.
{"formula": "Sr5ZnIn4", "space_group": "P4/mmm", "property": "optical response and colour of a metal", "method": {"name": "r²SCAN", "program": "dft", "known_error": "In our tests on 21 metals, its reflectance near 633 nm missed the measured one by 4 percentage points in the median, but by 19 to 28 in copper, TiN and AuAl₂, and in an earlier test by 38 in VN."}, "notes": ["The spectrum is that of independent particles, without local fields or spin–orbit coupling. The free electrons' damping isn't calculated, but taken as 0.1 eV. The transitions between bands are smeared by 0.1 eV, and their lifetimes, which would smooth peaks and dips, are left out.", "A reflectance is a flat surface's at normal incidence, and the colour is that of its mirror reflection in daylight. They and ε are means over polarisations. The film is free-standing and has that mean ε, and the sunlight is AM1.5G. The sphere is far smaller than the wavelength, and a value for a range is a mean over photon energy.", "The lowest plasmon is taken as the first energy at which ε₁ rises through zero with an ε₂ under 2, or under 5 if that zero is sharp. The strongest peak of energy loss can lie far higher. Over 8 eV ε₁ often grazes zero, so the plasmon can be many eV wide, and another zero could have counted. Its energy hasn't been tested against measurement."], "structure": {"cell": {"a": 4.019, "c": 20.211}, "sites": [["Sr", "1a", 0, 0, 0], ["Sr", "2g", 0, 0, 0.2026], ["Sr", "2g", 0, 0, 0.4055], ["Zn", "1d", 0.5, 0.5, 0.5], ["In", "2h", 0.5, 0.5, 0.101], ["In", "2h", 0.5, 0.5, 0.3039]], "relaxed_in": "r²SCAN", "starting_structure": "a calculated one from the Alexandria database"}, "values": {"unscreened_plasma_energy_of_free_electrons_eV": 4.94, "least_unscreened_plasma_energy_over_polarisations_eV": 4.24, "polarisation_of_plasmon_and_onset": "across c", "lowest_plasmon_eV": 10.05, "interband_onset_eV": null, "reflectance_percent": {"450 nm": 60, "550 nm": 59, "633 nm": 61, "650 nm": 62}, "permittivity_at_633_nm": {"ε1": -7.3, "ε2": 12}, "interband_ε2": {"0.5 eV": 46, "0.75 eV": 19, "1 eV": 15, "1.25 eV": 16, "1.5 eV": 15, "2 eV": 11, "3 eV": 5.4, "5 eV": 4.3}, "plasmonic_quality_−ε1/ε2_at_633_nm": 0.63, "colour_CIELAB": {"L*": 81, "a*": 1, "b*": 0, "C*": 1}, "sunlight_absorbed_by_an_opaque_piece_percent": 33, "daylight_through_a_10_nm_film_percent": 37, "width_of_hyperbolic_range_eV": 0.0, "absorption_of_a_small_sphere_in_water_um2_per_um3": {"400 to 700 nm": 30, "700 to 1350 nm": 7.0}, "mean_interband_ε2_from_800_to_2500_nm": 19}, "ground_state": {"method": "r²SCAN", "program": "dft", "energy_above_hull_meV_per_atom": 34, "magnetic_order": "none"}, "notes_on_the_results": {"notes": ["The free electrons' plasma energy is 4.94 eV (5.3 across c and 4.2 along c). The plasmon is given for light polarised across c, where the crystal conducts best. With the transitions between bands, the lowest plasmon lies at 10.05 eV, where that polarisation's ε₁ rises through zero and ε₂, with the free electrons' part, is 0.41.", "Up to 8 eV, the mean ε₂ of the transitions between bands has a local peak of 4.4 at 5.0 eV. For light polarised across c, the ε₂ of the transitions between bands is already over 1 at 0.3 eV, the lowest energy that is looked at, so no onset is given. A clear window, in which it stays under 1 just above the plasmon, is looked for only where the plasmon lies under 5 eV.", "Between 0.5 and 5 eV, a small sphere of it in water absorbs with its most prominent peak at 3.56 eV, where its cross-section for each volume is 97 μm² per μm³ and ε is −2.6 + 3.5i. The sphere's plasmon needs ε₁ near −3.5 and a small ε₂."]}, "run_times": {"this_property": ["r²SCAN single point with independent-particle optics (10 atoms, 256 k-points, 128-point k-mesh for the optics, 175 bands, k·p interpolation between the k-points): 2.3 min on 4 vCPUs (AMD EPYC)."]}}